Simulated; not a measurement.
{"formula": "FeGeF4", "space_group": "C2/c", "property": "altermagnetism and spin splitting", "method": {"name": "r²SCAN+U+rVV10 (U = 2.5 eV on Fe)", "program": "dft", "known_error": "Its classing of a given order agreed with a second analysis for all 137 antiferromagnets in our tests, so it is as sure as the calculated order and structure."}, "notes": ["The remaining notes are on the crystal's structure and ground state.", "In our tests on five chlorides and bromides, the gap in r²SCAN with a U was up to 1.5 eV too narrow. We have tested no fluoride, whose gap may be several eV too narrow.", "r²SCAN+U+rVV10 can choose the wrong magnetic order, or give one to a crystal that really has none."], "values": {"is_altermagnet": false, "largest_spin_moment_within_a_sphere_μB": 3.38}, "structure": {"cell": {"a": 6.869, "b": 13.56, "c": 4.599, "beta": 129.04}, "sites": [["Fe", "4e", 0, 0.1854, 0.25], ["Ge", "4e", 0, 0.5884, 0.25], ["F", "8f", 0.1425, 0.3087, 0.6404], ["F", "8f", 0.1839, 0.1095, 0.7094]], "relaxed_in": "r²SCAN+U+rVV10 (U = 2.5 eV on Fe)", "starting_structure": "a calculated one from the Alexandria database"}, "ground_state": {"method": "r²SCAN+U+rVV10", "program": "dft", "energy_above_hull_meV_per_atom": 131, "magnetic_order": "antiferromagnetic"}, "notes_on_the_results": {"notes": ["In the calculated order, spins are parallel out to 3.19 Å, and opposed in all of the Fe–Fe pairs at 4.60 Å and in none at 5.34 Å. The real crystal's pattern can be another.", "It isn't an altermagnet, since a translation takes one spin's atoms to the other's, which makes the two spins' bands the same at every k-point. None of the orders that were searched is one."]}}